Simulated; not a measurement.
{"formula": "CaBi2TiO6", "space_group": "R3", "property": "lattice thermal conductivity", "of": {"temperature_K": 300}, "method": {"name": "the phonons' Boltzmann equation with three-phonon, four-phonon and isotope scattering, and wave-like tunnelling between branches, on forces from r²SCAN", "program": "The DFT code, phono3py 4.13 and FourPhonon 1.3, with our own scripts for the force constants", "known_error": "In our tests near 300 K, some in PBEsol, crystals that were too anharmonic for this method or had imaginary modes came out at 0.3 to 4 times the measured value."}, "notes": ["The crystal is taken as perfectly ordered, and any mixing of its elements on one kind of site, as in a solid solution, would usually lower the conductivity, and greatly if their masses differ widely.", "An element's sites are numbered in the order in which the structure lists them.", "Wavevectors q are in the reciprocal axes of the conventional cell.", "The vibrations are calculated without spin–orbit coupling, which can shift them with such heavy atoms.", "The remaining notes are on the crystal's structure and ground state.", "With spin–orbit coupling a gap in r²SCAN is usually too narrow, so it needn't be nearer the real one than the gap without."], "caution": "Some of these results are doubtful; see the notes after them.", "structure": {"cell": {"a": 5.793, "c": 14.543}, "sites": [["Ca", "3a", 0, 0, 0], ["Bi", "3a", 0, 0, 0.2214], ["Bi", "3a", 0, 0, 0.7144], ["Ti", "3a", 0, 0, 0.5031], ["O", "9b", 0.031, 0.7545, 0.6047], ["O", "9b", 0.0951, 0.3396, 0.1125]], "relaxed_in": "r²SCAN", "starting_structure": "a calculated one from the Alexandria database"}, "values": {"conductivity_W_per_m_K": null}, "ground_state": {"method": "r²SCAN", "program": "dft", "energy_above_hull_meV_per_atom": 64, "magnetic_order": "none"}, "notes_on_the_results": {"notes": ["The conductivity isn't settled, since at 300 K the calculated widths of its phonons are on average 9.6% of their frequencies, and we trust this perturbation theory only up to 8%. The fitted force constants give no imaginary phonon.", "The solution itself came to 1.43 W/(m K), as a mean over directions. That and the figures below may be far off, and count as no values. In our tests, crystals that were too anharmonic mostly came out at 0.4 to 0.9 times their measured conductivities, but CuI at 4 times. The force constants were fitted to the forces in 142 randomly displaced supercells, with Born charges found by perturbation theory with r²SCAN.", "By direction, the solution came to 1.54 W/(m K) in the plane of a and b, and 1.20 along c.", "The heat capacity is 2.42 MJ/(m³ K). In displacements as large as classical thermal motion's, the cubic forces are 16% of the harmonic ones. The strongest bonds set that figure, which says little of a loosely held atom. Over all the modes, most of which carry little heat, the phonons' widths are on average 9.6% of their frequencies. Four-phonon collisions make 22% of the scattering of those that carry the heat.", "Half of the heat is carried by phonons below 43 cm⁻¹, and nine tenths below 254, in a spectrum that reaches 678. Half is carried by free paths of over 5.3 nm, in modes that hold 0.89% of the heat capacity. Half is carried by phonons that are faster than 2.0 km/s, and half by those that live longer than 2.7 ps. These medians follow whichever modes still carry the heat, so more scattering can raise them.", "By frequency, in steps of 50 cm⁻¹ from zero, the shares of the heat are 59, 18, 3, 4, 5, 3, 2 and 1%, with 4% above 400. By branch, counted from the lowest at each wavevector, the first 6 carry 16, 34, 20, 1, 3 and 5%, and the other 24 together 22%.", "These are the 8 modes with the largest shares of the heat on this mesh of 1,089 wavevectors, each with its number of equivalent wavevectors, its frequency, speed and lifetime, and their joint share: branch 2 at q = (1/11, 0, 0), ×6, 15 cm⁻¹, 2.4 km/s, 30 ps, 6.0%; branch 3 at q = (1/11, 0, 0), ×6, 30 cm⁻¹, 4.8 km/s, 6.2 ps, 5.0%; branch 2 at q = (1/11, 0, 1/3), ×6, 25 cm⁻¹, 2.4 km/s, 21 ps, 4.8%; branch 2 at q = (0, 1/11, 1/3), ×6, 25 cm⁻¹, 2.3 km/s, 15 ps, 3.1%; branch 3 at q = (0, 1/11, 1/3), ×6, 43 cm⁻¹, 4.1 km/s, 4.6 ps, 3.0%; branch 3 at q = (0, 0, 1/3), ×2, 31 cm⁻¹, 3.8 km/s, 11 ps, 2.9%; branch 1 at q = (0, 1/11, 1/3), ×6, 21 cm⁻¹, 2.3 km/s, 8.6 ps, 1.8%; branch 3 at q = (1/11, 0, 1/3), ×6, 40 cm⁻¹, 3.6 km/s, 3.2 ps, 1.6%. The modes nearest Γ also stand for the longer waves that the mesh misses, so their shares, and those of the lowest frequencies, depend on the mesh. The four-phonon rates are sampled at random, so the lifetime and share of a mode that is scattered mostly that way can be far off.", "It would be 16% higher without four-phonon scattering, the same with one isotope of each element, and the same by relaxation times, which treat every collision as resisting the flow. Tunnelling between modes gives 50% of it, or 0.72 W/(m K), which is left out of the shares of the heat above. Our own correction for the longest sound waves, which phono3py's mesh samples poorly, gives 7% of the conductivity. In grains of 100 nm, whose walls scatter every phonon, it is 1.33 W/(m K), or 93% as much. That includes 0.72 W/(m K) of tunnelling, which was calculated again with the walls' scattering added to the modes' widths. Of the heat in those grains, tunnelling aside, half is carried below 48 cm⁻¹ and nine tenths below 268, and the lowest three branches carry 64%. With tunnelling, the conductivity within such a grain is 1.45 W/(m K) along a, 1.45 along b and 1.09 along c. Tunnelling isn't calculated again for the mean values without four-phonon scattering and with one isotope of each element, but is held at 0.72 W/(m K).", "By the fitted force constants, the lowest optical mode at Γ is 81 cm⁻¹, moving the atoms mostly perpendicular to c, with 88% of its kinetic energy on Bi (46% on Bi2 and 42% on Bi1); and the lowest mode of the waves that double the cell, at q = (0, 1/2, 1), is 25 cm⁻¹, moving the atoms mostly perpendicular to c, with 77% of its kinetic energy on Bi (62% on Bi2 and 15% on Bi1) and 13% on O. Under 40 cm⁻¹ the fit can be off by tens of cm⁻¹, and can hide a weak instability. A mode can be low because its atoms are heavy, so these shares needn't show which atom is held most loosely.", "At 300 K its phonons are strongly damped. Heat then also shifts their frequencies, which is left out, and can change the value by a third or more.", "A separate calculation of its harmonic spectrum, by frozen waves, found no imaginary mode at its own wavevectors.", "The remaining notes are on the crystal's structure and ground state.", "Without spin–orbit coupling, a wide gap in r²SCAN of an oxide of Bi is typically within about 10% of the measured edge of absorption."]}, "run_times": {"this_property": ["Drawing of randomly displaced supercells: 1 s on 4 vCPUs (AMD EPYC).", "r²SCAN single point, 100 runs: from 12 s (30 atoms, 9 k-points) to 38 s (40 atoms, 12 k-points) on 4 vCPUs (AMD EPYC), summing to 37 min.", "r²SCAN single point, 46 runs (50 atoms): from 6 s to 13 s (both of those: 9 k-points) on 16 vCPUs (AMD EPYC), summing to 7.1 min.", "r²SCAN DFPT permittivity and Born charges with their ground state (10 atoms, 4×4×4 k-mesh, further k-points of its own for the field's response): 14 s on 16 vCPUs (AMD EPYC).", "phono3py and FourPhonon, phonon Boltzmann transport with three-phonon scattering and randomly sampled four-phonon processes, after a fit of force constants to given forces (10 atoms, 1,089 three-phonon q-points): 8.3 min on 16 vCPUs (AMD EPYC).", "Together these used 6.6 vCPU-hours."]}}